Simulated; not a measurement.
{"formula": "C12H12CuN2O6", "space_group": "Cc", "property": "orbital make-up of the electronic states", "method": {"name": "r²SCAN+rVV10, with Löwdin's projections of the states", "program": "our DFT code", "known_error": "In our tests on 61 crystals, our DFT code and VASP agreed within 0.05 eV on a centre and 1 point on a share nine times in ten, but another choice of orbitals often changes a share by 10 to 60% of itself, and typically moves a centre by 0.1 eV, or by 0.3 for an early metal's d and 0.7 for a metal's p."}, "notes": ["Our DFT code projects the states on free atoms' orbitals, made orthogonal by Löwdin's method, and our own script averages over energy, so counts and shares are approximate.", "A shell's centre is the mean energy of the middle 80% of its filled states, over all its element's atoms, and its marks are the means around their 10% and 90% points. Its count includes its share of the bonds, so a formally empty shell has one too.", "Energies are from the valence-band top, and states are counted down to −12 eV. A shell may have gaps between its marks, so its centre is a mean and needn't be a level. Weight in a distant band can pull a mark far out, and the centre too.", "The shares of the highest filled and the lowest empty state are means over any states that are degenerate with them. Those within 0.3 eV can differ, since a flatter band nearby can outweigh that state.", "The rest of the states lies in shells that aren't named, such as most elements' outer s, or in no orbital, as between the atoms. Most metals' empty p shells aren't projected on, so their neighbours' counts and shares take in part of that weight.", "The remaining notes are on the crystal's structure and ground state.", "r²SCAN binds monovalent Cu in oxides too weakly against divalent Cu and the metal, by about 0.1 eV for each Cu atom in our test against measurement. So it makes Cu₂O unstable against CuO and Cu, though the real one is stable.", "Without a U, the gap in r²SCAN+rVV10 of a compound with moments on an open d shell can be several times too narrow.", "r²SCAN+rVV10 can choose the wrong magnetic order, or give one to a crystal that really has none."], "caution": "Some of these results are doubtful; see the notes after them.", "structure": {"cell": {"a": 4.819, "b": 25.179, "c": 10.649, "beta": 96.13}, "sites": [["N", "4a", 0, 0.0564, 0], ["N", "4a", 0.1851, 0.3246, 0.2805], ["H", "4a", 0.0426, 0.463, 0.7205], ["H", "4a", 0.2049, 0.3669, 0.784], ["H", "4a", 0.1995, 0.4983, 0.4351], ["H", "4a", 0.2347, 0.2755, 0.8062], ["H", "4a", 0.2943, 0.1363, 0.5688], ["H", "4a", 0.2994, 0.2522, 0.0278], ["H", "4a", 0.3233, 0.105, 0.0742], ["H", "4a", 0.422, 0.1362, 0.4413], ["H", "4a", 0.4071, 0.3731, 0.9067], ["H", "4a", 0.3855, 0.4303, 0.0806], ["H", "4a", 0.405, 0.1908, 0.9094], ["H", "4a", 0.4477, 0.335, 0.1427], ["Cu", "4a", 0.3384, 0.3859, 0.3845], ["C", "4a", 0.0059, 0.2314, 0.1588], ["C", "4a", 0.2079, 0.263, 0.1124], ["C", "4a", 0.2304, 0.0223, 0.662], ["C", "4a", 0.232, 0.0659, 0.0785], ["C", "4a", 0.2916, 0.3093, 0.1756], ["C", "4a", 0.3525, 0.0666, 0.7452], ["C", "4a", 0.354, 0.0276, 0.1599], ["C", "4a", 0.3825, 0.4919, 0.5011], ["C", "4a", 0.3954, 0.2523, 0.7681], ["C", "4a", 0.3984, 0.3179, 0.59], ["C", "4a", 0.4892, 0.4683, 0.0815], ["C", "4a", 0.4902, 0.2057, 0.8262], ["O", "4a", 0.0212, 0.1699, 0.9937], ["O", "4a", 0.1073, 0.4392, 0.2882], ["O", "4a", 0.2029, 0.1057, 0.7632], ["O", "4a", 0.1987, 0.3426, 0.6268], ["O", "4a", 0.2169, 0.3812, 0.8698], ["O", "4a", 0.2513, 0.145, 0.4806]], "relaxed_in": "r²SCAN+rVV10", "starting_structure": "a measured one from the Crystallography Open Database"}, "values": {"filled_shells": {"N 2p": {"electrons_per_atom": 3.6, "centre_eV": -5.23, "lower_mark_eV": -10.4, "upper_mark_eV": -2.0}, "H 1s": {"electrons_per_atom": 0.6, "centre_eV": -6.49, "lower_mark_eV": -10.1, "upper_mark_eV": -3.7}, "Cu 3d": {"electrons_per_atom": 9.3, "centre_eV": -2.01, "lower_mark_eV": -4.3, "upper_mark_eV": -0.6}, "C 2p": {"electrons_per_atom": 2.7, "centre_eV": -5.55, "lower_mark_eV": -10.6, "upper_mark_eV": -1.7}, "O 2p": {"electrons_per_atom": 4.8, "centre_eV": -3.79, "lower_mark_eV": -7.8, "upper_mark_eV": -1.2}}, "shares_within_0.3_eV_of_the_valence_band_top_percent": {"Cu 3d": 32, "O 2p": 28, "N 2p": 20, "C 2p": 8, "H 1s": 2, "the rest": 10}, "shares_within_0.3_eV_of_the_conduction_band_bottom_percent": {"Cu 3d": 59, "O 2p": 15, "N 2p": 12, "C 2p": 4, "H 1s": 1, "the rest": 9}, "shares_of_the_highest_filled_state_percent": {"Cu 3d": 31, "O 2p": 28, "N 2p": 21, "C 2p": 8, "H 1s": 2, "the rest": 10}, "shares_of_the_lowest_empty_state_percent": {"Cu 3d": 59, "O 2p": 15, "N 2p": 12, "C 2p": 4, "H 1s": 1, "the rest": 9}}, "ground_state": {"method": "r²SCAN+rVV10", "program": "our DFT code", "energy_above_hull_meV_per_atom": 203, "magnetic_order": "antiferromagnetic", "kind_of_order_is_decided_in_this_method": false}, "notes_on_the_results": {"notes": ["What a shell has below the lowest energy that is counted, as in the 2s bands of N, O and F, is left out, so its count can be short. That limit may run through a band here, so the marks and centres of N 2p, H 1s and C 2p may depend on it.", "The remaining notes are on the crystal's structure and ground state.", "Its volume ends 5% smaller than in the measured structure from which it began.", "The magnetic order is undecided, since the lowest states are too close to rank with confidence.", "The gap depends on the order: in r²SCAN+rVV10 and on the same k-points, another state, with a net moment of 1.0 μB per formula unit, has a gap that is 0.07 eV narrower."]}, "run_times": {"this_property": ["Our DFT code, r²SCAN+rVV10 single point with density of states (66 atoms, 108 k-points, 864-point k-mesh for the density of states, spin-polarised): 34 min on 16 vCPUs (AMD EPYC)."]}}